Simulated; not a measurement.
{"formula": "HfNi5", "space_group": "F-43m", "property": "thermal expansion", "method": {"name": "the quasi-harmonic approximation to first order (Grüneisen's relation), by finite displacements in r²SCAN", "program": "The DFT code for the forces and stresses, with our own scripts for the phonons and their sums", "known_error": "In our test of r²SCAN on 24 metals, mostly elements, the mean coefficient near 300 K was typically 10% from the measured one, and nine in ten were within 27%."}, "notes": ["Those differ slightly, which adds to the error of any difference between the runs, and can by itself fail a check.", "The phonons are frozen waves at 2 special wavevectors, in supercells of up to 12 atoms, with the crystal pulled and pushed by up to 0.8%.", "The modes and the stiffness are kept as at 0 K, so above 300 K a real crystal's coefficient usually rises further than these do.", "The full quasi-harmonic approximation, which lets the crystal soften as it swells, is no surer than the first order. Here the full approximation takes each frequency as a straight line in the strain. In our test on seven cubic crystals, a fifth to a third of its rise over the first-order value came from that simplification.", "In our test, a finer set of wavevectors typically moved the Grüneisen parameter of a group of modes by under 0.1, but by up to 0.4, and its mean frequency by up to 6%.", "The listed modes are at the volume of 0 K, and their Grüneisen parameters are for pressure from all sides. A single mode's is less sure than a group's, above all at a low frequency.", "Left out are defects, melting and other changes of phase, and any anharmonicity beyond the modes' shift with strain.", "The spins are held in their order of 0 K at every temperature, so the change of volume as that order is lost, as in Invar, is left out too, as is their heat capacity.", "In our test the first-order coefficient in plain r²SCAN was 15% too low for Ti, and 11% for Cu.", "In our test of r²SCAN on magnetic metals, the mean coefficient was 1% too high for Fe, 18% too high for Co, 19% too low for Ni (against values from memory), and 2.4 times the measured one for Cr, which is near its Néel point.", "A mean coefficient is over the directions, and at one temperature unless a range is named. The bulk moduli are Reuss's bound. Those at 0 and 300 K are the static lattice's at those temperatures' volumes, so they have only the softening that comes from swelling. The modes are grouped by frequency, and their Grüneisen parameters are weighted by heat capacity. Those, the thermal pressures and any compliances are at the volume of 0 K with zero-point motion, and the mean coefficient is the thermal pressure over three times the modulus there.", "The values leave out spin–orbit coupling.", "The remaining notes are on the crystal's structure and ground state.", "r²SCAN can give a metal moments that are too large, or that the real one lacks, and can choose the wrong order."], "caution": "The crystal's structure or ground state is in some doubt; see the notes after the results.", "structure": {"cell": {"a": 6.618}, "sites": [["Hf", "4a", 0, 0, 0], ["Ni", "4c", 0.25, 0.25, 0.25], ["Ni", "16e", 0.6237, 0.6237, 0.6237]], "relaxed_in": "r²SCAN", "starting_structure": "a calculated one from the Materials Project"}, "values": {"mean_linear_expansion_at_300_K_1e-6_per_K": 10.3, "mean_linear_expansion_by_temperature_1e-6_per_K": {"100 K": 6.6, "200 K": 9.5, "300 K": 10.3, "400 K": 10.7, "500 K": 10.8, "700 K": 11.0, "1000 K": 11.1, "1300 K": 11.1}, "mean_linear_expansion_from_300_to_1000_K_1e-6_per_K": 10.9, "fully_quasi_harmonic_expansion_at_300_K_1e-6_per_K": 10.9, "mean_gruneisen_parameter_at_300_K": 1.91, "mean_frequency_by_third_of_the_modes_cm-1": {"lowest": 104, "middle": 171, "highest": 286}, "gruneisen_parameter_by_third_of_the_modes": {"lowest": 1.8, "middle": 2.2, "highest": 1.8}, "part_of_mean_expansion_by_third_of_the_modes_1e-6_per_K": {"lowest": 3.4, "middle": 3.9, "highest": 3.0}, "thermal_pressure_at_300_K_MPa_per_K": 6.2, "zero_point_swelling_percent_of_volume": 0.44, "volume_at_300_K_Å3_per_atom": 12.21, "density_at_300_K_g_per_cm3": 10.7, "static_bulk_modulus_GPa": 203, "bulk_modulus_at_0_K_GPa": 200, "bulk_modulus_at_300_K_GPa": 195, "heat_capacity_at_constant_pressure_at_300_K_J_per_K_mol_atoms": 24.1, "specific_heat_at_300_K_J_per_g_K": 0.306, "electrons_part_of_heat_capacity_J_per_K_mol_atoms": 0.6, "calculated_wavevectors": [{"at": "L", "percent_of_zone": 50.0, "modes_as_cm-1_and_gruneisen_parameter": [[84, 1.9], [84, 1.9], [101, 0.8], [109, 2.2], [112, 1.6], [112, 1.6], [131, 2.6], [131, 2.6], [138, 2.6], [196, 1.93], [196, 1.93], [216, 1.92], [218, 1.86], [218, 1.86], [296, 1.85], [296, 1.85], [312, 1.7], [384, 1.93]]}, {"at": "X", "percent_of_zone": 50.0, "modes_as_cm-1_and_gruneisen_parameter": [[91, 2.1], [91, 2.1], [110, 1.5], [110, 1.5], [113, 1.9], [127, 2.9], [131, 2.4], [131, 2.4], [185, 1.87], [193, 1.61], [203, 2.16], [203, 2.16], [224, 2.0], [235, 1.77], [272, 1.67], [272, 1.67], [347, 1.87], [362, 1.82]]}]}, "ground_state": {"method": "r²SCAN", "program": "dft", "energy_above_hull_meV_per_atom": 19, "magnetic_order": "ferromagnetic"}, "notes_on_the_results": {"notes": ["The wavevectors were chosen by the learned potential PET-OMat, which gives 11.6 × 10⁻⁶/K for the mean coefficient at 300 K, on a structure that the potential relaxed and DFT didn't. In our tests such a set typically missed a denser one's mean coefficient by 1%, and one time in ten by 4%.", "No mode at these wavevectors has a negative Grüneisen parameter.", "In DFT the crystal has no imaginary mode at the wavevectors that were calculated for these numbers, near the volume that zero-point motion gives it. The electrons are smeared by 0.25 eV, which can hide an instability that comes from states near the Fermi level. The crystal is stable throughout the zone in the learned potential PET-OMat, on a structure that the potential relaxed and DFT didn't.", "A separate calculation of its harmonic spectrum, by frozen waves, found no imaginary mode at its own wavevectors.", "The remaining notes are on the crystal's structure and ground state.", "Learned potentials relaxed some other structures of this formula and put them higher, and DFT didn't calculate them, so one may still be lower."]}, "run_times": {"this_property": ["The learned potential PET-OMat, relaxation, and quasi-harmonic phonons in supercells (6-atom unit cell): 52 s on 4 vCPUs (AMD EPYC).", "r²SCAN single point, 3 runs (spin-polarised): from 69 s (6 atoms, 11×11×11 k-mesh) to 16 min (12 atoms, 196 k-points) on 4 vCPUs (Intel Xeon), summing to 29 min.", "r²SCAN single point (12 atoms, 196 k-points, spin-polarised): 99 s on 16 vCPUs (AMD EPYC).", "r²SCAN single point, 19 runs (spin-polarised): from 13 s (6 atoms, 11×11×11 k-mesh) to 4.7 min (12 atoms, 192 k-points) on 4 vCPUs, summing to 34 min.", "r²SCAN single point (12 atoms, 196 k-points, spin-polarised): 34 s on 16 vCPUs (AMD EPYC).", "Together these used 4.8 vCPU-hours."]}}